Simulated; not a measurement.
{"formula": "Na2O2·8H2O", "space_group": "C2/c", "property": "band gap under pressure", "method": {"name": "r²SCAN+rVV10, from cells of slightly less and more volume with the shape and atoms relaxed, at 0 K", "program": "dft", "known_error": "In our tests of r²SCAN on nine mostly stiff crystals without moments, the gap's dE/d ln V was on average 1.0 eV from the measured one and its dE/dP 7 meV per GPa, though a soft crystal's error per GPa can be many times that."}, "notes": ["Its molecules, chains or layers are only weakly bound to one another, so the modulus, and any slope per GPa, is rough.", "The remaining notes are on the crystal's structure and ground state.", "The gap in r²SCAN+rVV10 is typically 20 to 30% too narrow, by our tests."], "structure": {"cell": {"a": 14.143, "b": 6.391, "c": 11.007, "beta": 118.23}, "sites": [["Na", "8f", 0.2014, 0.0057, 0.432], ["O", "8f", 0.0192, 0.4772, 0.6983], ["O", "8f", 0.0419, 0.1623, 0.4164], ["O", "8f", 0.1118, 0.1264, 0.7043], ["O", "8f", 0.1449, 0.3035, 0.014], ["O", "8f", 0.2128, 0.3404, 0.3438], ["H", "8f", 0.0215, 0.3075, 0.3753], ["H", "8f", 0.0688, 0.174, 0.5157], ["H", "8f", 0.0542, 0.0202, 0.6655], ["H", "8f", 0.0766, 0.2616, 0.7087], ["H", "8f", 0.081, 0.3689, 0.9347], ["H", "8f", 0.1195, 0.2583, 0.0771], ["H", "8f", 0.1441, 0.4136, 0.2855], ["H", "8f", 0.2375, 0.1307, 0.6923]], "relaxed_in": "r²SCAN+rVV10", "starting_structure": "a measured one from the Crystallography Open Database"}, "values": {"gap_slope_with_pressure_meV_per_GPa": 196, "gap_slope_with_log_volume_eV": -5.66, "least_direct_gap_slope_with_log_volume_eV": -5.71, "hydrostatic_bulk_modulus_GPa": 28.8}, "ground_state": {"method": "r²SCAN+rVV10", "program": "dft", "energy_above_hull_meV_per_atom": 16, "band_gap_eV": 4.31, "magnetic_order": "none"}, "notes_on_the_results": {"notes": ["With 2% less and more volume (steps of 0.02 in ln V), and the shape and atoms relaxed, the pressure changes by +0.61 and −0.54 GPa, which is a bulk modulus of 28.8 GPa. Each 1% of volume changes a by 0.24%, b by 0.22% and c by 0.61%, and the angles too.", "The r²SCAN+rVV10 gap changes by +114 meV when squeezed and by −112 meV when stretched, so dE/d ln V is −5.66 eV and dE/dP is 196.2 meV per GPa.", "The least direct gap changes by +115 meV when squeezed and by −113 meV when stretched, so its dE/d ln V is −5.71 eV and its dE/dP is 197.8 meV per GPa.", "The remaining notes are on the crystal's structure and ground state.", "Its volume ends 7% smaller than in the measured structure from which it began. The calculation leaves out thermal and zero-point expansion."]}, "run_times": {"this_property": ["r²SCAN+rVV10 relaxation in a fixed cell, 9 runs (56 atoms, 100 k-points): from 16 s (1 step) to 42 s (6 steps) on 16 vCPUs (AMD EPYC), summing to 3.8 min.", "r²SCAN+rVV10 single point with band energies, 3 runs (56 atoms, bands at 28 k-points): from 9 s (30 k-points) to 10 s (24 k-points) on 16 vCPUs (AMD EPYC), summing to 28 s.", "Together these used 69 vCPU-minutes."]}}